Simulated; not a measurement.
{"formula": "BaF2", "space_group": "Pnma", "property": "point defect", "of": {"defect": "Ba vacancy"}, "method": {"name": "HSE06 supercell at one k-point, with the atoms held where r²SCAN left them after a search in PBEsol, and corrected for its size", "program": "VASP 6.6.1, with our DFT code for the band gap and the permittivities, and pydefect 0.10.1 for the correction", "known_error": "This sort of defect wasn't checked systematically, but donors' levels deeper than 0.1 eV were 0.3 eV from measured ones on average, and anion vacancies' 0.5 eV; it binds localised holes less deeply than our study in r²SCAN, by up to 2 eV in the widest gaps."}, "notes": ["Charges from +2 to −2 were calculated, in a supercell of 48 atoms whose images lie 10.4 Å apart. There, at one mean-value k-point, away from Γ, VASP relaxed 43 defect structures with PBEsol, and then, with r²SCAN, the best at each charge that the defect held. A relaxation stops, often at its first step in the second functional, once it is predicted to gain under 4 meV more in the first or 8 meV in the second, and that gain is counted. One that runs out of steps may have up to 50 meV left. The size correction (after Kumagai and Oba) uses a static permittivity of 10.1 to 11.3 by axis.", "At a charge of 0 or above, the vacancy's holes can bond the anions around it in many ways. So further starting structures brought those anions together, or moved one towards the empty site. The most promising new structures, if any, were also relaxed in r²SCAN, and count where it finds them clearly lower. A still lower one isn't ruled out.", "Only the nearest neighbours are listed, so longer bonds may be left out.", "The remaining notes are on the crystal's structure and ground state.", "A real form can lie above another if it is made at high pressure or temperature. DFT can also misrank two forms, as r²SCAN puts rutile above anatase, and hcp Co above bcc.", "The gap of a halide in r²SCAN is typically 25 to 35% too narrow, by our tests."], "caution": "Some of these results are doubtful; see the notes after them.", "values": {"host_band_gap_eV": 9.12, "stable_charges": null, "transition_levels": [{"charges": "+1/0", "above_valence_band_eV": null, "below_conduction_band_eV": null}, {"charges": "0/-2", "above_valence_band_eV": null, "below_conduction_band_eV": null}]}, "structure": {"cell": {"a": 6.692, "b": 4.042, "c": 7.929}, "sites": [["Ba", "4c", 0.2492, 0.25, 0.1161], ["F", "4c", 0.3578, 0.25, 0.4308], ["F", "4c", 0.4699, 0.25, 0.8305]], "relaxed_in": "r²SCAN", "starting_structure": "a calculated one from the Materials Project"}, "ground_state": {"method": "r²SCAN", "program": "our DFT code", "energy_above_hull_meV_per_atom": 20, "magnetic_order": "none"}, "notes_on_the_results": {"notes": ["VASP then ran HSE06 on four of the defect's structures and on the perfect cell, with the atoms held. Those are the states that were stable in r²SCAN or might become so, and the hybrid hasn't tested any other charge. The valence-band top is the perfect cell's highest level, moved by r²SCAN's step from its k-point to the true top, and the gap of 9.1 eV is HSE06's by our DFT code.", "The study in r²SCAN has these doubts. The closed shell at a charge of 0 came out unstable beside a stable open one, from whose structure it wasn't started. So a lower form or spin of it may have been missed, and its energy and levels aren't settled. By this method a hole also traps itself in the perfect crystal, by 1.56 eV, so no more than the rest of its depth binds it to the defect. The hybrid ran only on its structures, so a level beside a charge of 0 isn't settled here either.", "As the Fermi level rises through the gap, the defect's charge seems to go from +1 to 0, then −2. (+1/0) isn't settled, and came out 0.57 eV above the valence-band top and 8.55 eV below the conduction-band bottom. (0/−2) isn't settled, and came out 1.16 eV above the valence-band top and 7.95 eV below the conduction-band bottom. It takes more than one electron at once (negative U), and there the charge −1 lies 0.23 eV higher.", "Counting from the valence-band top, the study from r²SCAN's energies, in the same gap, has (+1/−1) unsettled at 0.38 eV; (−1/−2) at 2.59 eV. That study's energy at a charge of −1 isn't plain r²SCAN's, whose self-interaction tends to spread a carrier. The trapped hole's energy is taken from its orbital, as calculated in the same structure without that carrier. Not all of that study's levels are settled.", "At a charge of −2, its 9 nearest F (at first 2.60 to 3.02 Å away) move by up to 0.5 Å outwards. At a charge of 0, one F atom nearby moves 1.6 Å towards the site, and then has 2 F at 1.70 to 1.75 Å, while one other F atom moves 0.8 Å towards the site. At a charge of +1, with one unpaired electron and 98% of the atoms' spin on two F, one F atom nearby moves 2.9 Å, and then has 1 F at 1.75 Å, while 2 other F atoms move 1.5 to 1.8 Å, and two F have formed a bond of 1.70 Å.", "With self-interaction taken out, the study in r²SCAN traps a hole 2.59 eV from the valence-band top, at a charge of −1. Methods can differ by half an eV or more on such a carrier, even on one structure.", "HSE06 often makes so wide a gap too narrow, by a few tenths of an eV or, in the widest, by over 2 eV, so levels may lie further from one edge or both than is given, and one just inside the true gap may be missed.", "The remaining notes are on the crystal's structure and ground state.", "The crystal lies 20 meV per atom above another structure of this formula, a measured one (COD 9009004) in space group Fm-3m."]}, "run_times": {"this_property": ["Our DFT code, r²SCAN single point (12 atoms, 54 k-points): 9 s on 4 vCPUs (AMD EPYC).", "Our DFT code, HSE06 single point (12 atoms, 45 k-points): 27 s on 16 vCPUs (AMD EPYC).", "Our DFT code, r²SCAN single point with band energies (12 atoms, 108 k-points, bands at 4 k-points): 12 s on 4 vCPUs (AMD EPYC).", "Our DFT code, r²SCAN DFPT Γ-point phonons, permittivity and Born charges with their ground state (12 atoms, 54 k-points, further k-points of its own for the field's response): 25 s on 16 vCPUs (AMD EPYC).", "pydefect, finite-size charge corrections, 43 runs: 1 to 5 s each on 4 vCPUs, summing to 1.9 min.", "Its runs, timed or not, include those on the perfect crystal, and the semilocal search for the defect's structures."]}}